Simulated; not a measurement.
{"step": "NbF5* → NbF4* + F*", "covered_by": "F*, 21 in the cell, or 13.7 a nm²", "face": "NbSi₂(10-12)", "about": "Part of a network of reactions for the thermal atomic layer deposition of NbSi2 on itself. The slab was cut from the crystal at rev-vdW-DF2's lattice (a = 4.810, c = 6.607 Å), and is 7.6 Å thick, with its lowest 52% of atoms held and Si outermost. In rev-vdW-DF2 it had the lowest surface energy, by only 1 to 3%, of 24 endings of 6 low-index faces that aren't polar, each in its smallest cell, at chemical potentials midway between those of the film's equilibria with its two neighbouring solids. In rev-vdW-DF2's tests of this slab with Cl, CO and an adatom, a finer k-mesh than the energies' moved an energy of adsorption by up to 0.006 eV (0.5%), a wider cell (where the site was the same) by 0.01 eV (1.0%), and more held layers by 0.03 eV (2.5%), where the percentages are of those energies' mean size.", "method": "Plane-wave PAW DFT in our DFT code. rev-vdW-DF2 made the structures and vibrations, from starts that learned potentials proposed, and r²SCAN+rVV10, optB88-vdW and RPBE are single points on those structures. optB88-vdW is close kin to rev-vdW-DF2, so their agreement shows little. RPBE has no dispersion, so it binds large fragments too weakly, to the slab and to each other. A star marks what is adsorbed. Energies are electronic, with no zero-point energy unless they say so. PET-MAD ran with D3 dispersion. The slab is Nb27Si60, with its lowest 45 atoms held, in a cell of 1.53 nm² by 25 Å, with a dipole correction. Its k-mesh is 2×2 shifted for structures and 3×3 shifted for energies, which are extrapolated from a Gaussian smearing of 0.2 eV. Each energy had a search for lower electronic states. rev-vdW-DF2's also tested for a magnet, and the other methods have spin only where it found one. In a bond or a structure the slab's atoms are marked (s) and the layer's (l), and z is from the slab's highest atom under the layer alone. Atoms count as bonded within 1.22 times the sum of their covalent radii plus 0.1 Å, and hollows of different stacking aren't told apart. Wavenumbers are with the slab held still, so by the reduced mass the stretch of a bond to one of its atoms is too low, by up to about half where that atom is much the lighter. The layer is held still too, so the stretch of a heavy atom's bond to one of its light atoms can be several times too low. The layer's copies are spectators, and whatever the equation names is added to them. Every structure has that same count, which stay whole on the slab but are arranged anew, and its energy is taken against the layer alone, as its own search arranged it, which needn't be the lowest way. What is added can squeeze the spectators into the rest of a small cell, which can cost more than on a wide face at this coverage. Only a metal atom that is added, bare or in a complex, may bond to spectators, and not if one of its ligands is their like. Any other bond to one counts as another species, and so as another step. Whether such a layer would form, or last at a process's temperature, isn't tested here. Each reactant and product is at its lowest found, in a cell of its own with the whole layer. But NbF5* was sought by landing the free molecule, so a lower form may lie behind a barrier. A path may pass through such a form, and the values still count from the given one.", "the_layer_alone_in_rev-vdW-DF2": {"copies_by_their_bonds": {"F to 1 Nb and 1 Si": 10, "F to 1 Si": 10, "F to 2 Nb": 1}, "it_rebuilds_the_face": "It moves atoms of the slab by up to about 1.6 Å."}, "search": "The learned potential PET-MAD began 18 scans and 40 guesses with the bonds half made, tried tops in 80 further arrangements of the spectators, and refined the lowest. DFT tried 3 of its lowest paths, and a lower one may exist. Moves between sites, of the spectators too, are taken to be faster than the step.", "known_errors": ["Against 15 barriers of small molecules on Ru, Rh, Ir and NiAl, derived from measurements (three are those of functionals that match molecular beams, one of them RPBE), the mean absolute error was 0.41 eV (46% of the mean size) in rev-vdW-DF2, 0.50 (55%) in r²SCAN+rVV10, 0.35 (39%) in optB88-vdW and 0.16 (18%) in RPBE. On average rev-vdW-DF2 put the 7 from the gas 0.56 eV (77%) too low, the 5 splittings on the surface 0.29 eV (31%) too low and the 3 recombinations 0.28 eV (22%) too high. In rev-vdW-DF2, 29 differences between them of over 0.2 eV (0.87 on average) were 58% off, and 86% had the right sign. So rev-vdW-DF2 missed our pass mark (0.2 eV and 25%, with differences under 50% off and 85% right in sign). RPBE met it. Trends between faces are barely tested. No measured case had a halogen, a precursor or a large ligand, or was on Mo or a silicide.", "In all 26 whole reactions that were checked against tabulated enthalpies (of metal halides, carbonyls and RuO₄), all four methods put the way from the gaseous precursor to the film too far uphill, by a mean 1.6 to 1.9 eV a molecule (47% to 57% of the mean size). Their spread doesn't show this error, and how it's shared among the steps is unknown.", "That check is of clean faces. Among spectators only two values were checked, water's binding among O on Ru and CO's barrier to burning among O on Rh (with 0.44 of a layer, against the measured 0.5), and the mean absolute error was 0.18 eV (20% of the mean size) in rev-vdW-DF2, 0.33 (37%) in r²SCAN+rVV10, 0.18 (21%) in optB88-vdW and 0.27 (30%) in RPBE. These are too few for a pass.", "A lower arrangement may exist. A fragment that is no step's reactant has seldom had such a start.", "Of 161 random states and tops on covered faces, a search twice as long from another seed found one lower by over 0.1 eV for 29 (18%), by 1.12 eV at most, and only a higher one for 25. It found one for 1 of the 2 that had none.", "In 14 random cases with no spin in the narrower cells, VASP's r²SCAN+rVV10 gave the saddles' heights over their two ends within 0.008 eV of this program's on average (1.0% of their mean size), and 0.04 eV at worst."], "outcome": "On the lowest proposed path DFT found no saddle, and its products relaxed straight back to the reactants. The path may rise further, so the barrier is a lower bound for it. The top is no stationary point: DFT relaxed it with its reacting coordinates held where PET-MAD's path was highest, and with springs on any other bond within the adsorbate that was about to part.", "top_above_the_reactants_eV": {"covered": {"rev-vdW-DF2": 2.76, "r²SCAN+rVV10": 2.24, "optB88-vdW": 2.69, "RPBE": 4.4, "range": "2.16 eV, 71% of their mean size (0.52 eV without RPBE)"}, "clean": {"rev-vdW-DF2": 0.01, "r²SCAN+rVV10": 0.03, "optB88-vdW": 0.01, "RPBE": -0.03}}, "top_above_the_free_molecule_eV": {"covered": {"rev-vdW-DF2": 2.31, "r²SCAN+rVV10": 1.64, "optB88-vdW": 2.07, "RPBE": 4.59, "range": "2.95 eV, 111% of their mean size (0.67 eV without RPBE)", "signs": "agree"}, "clean": {"rev-vdW-DF2": -0.7, "r²SCAN+rVV10": -0.99, "optB88-vdW": -0.77, "RPBE": 0.63}}, "rates": {"about": "By transition-state theory, at kT/h over the highest in free energy of the top and the two sides, with no tunnelling, diffusion or count of equivalent paths. Where two fragments meet, a constant is per site, and is to be multiplied by both coverages. The adsorbate's atoms vibrate harmonically on a rigid slab, with imaginary modes and those under 50 cm⁻¹ raised to that, which understates the entropy of what is loosely bound. They leave out the layer's own vibrations and the entropy of its arrangements. The products apart have no energy here, so no rise to them is counted.", "°C": [200, 300, 400], "forward": {"rev-vdW-DF2_zero_point_change_to_the_top_eV": 0.02, "rev-vdW-DF2_prefactor_over_the_top_at_300_°C_per_s": "6.9e+09", "log10_rate_constant_per_s": {"rev-vdW-DF2": [-19.6, -14.5, -10.9], "r²SCAN+rVV10": [-14.2, -10.0, -7.1], "optB88-vdW": [-19.0, -14.0, -10.5], "RPBE": [-37.2, -29.0, -23.3], "range": [23.0, 19.0, 16.2], "range_without_RPBE": [5.4, 4.5, 3.8]}}, "from_the_gas": {"about": "Of an ideal gas that is trapped at every collision, and then either leaves or takes this step, on 15 sites a nm². It assumes a free way to where the path begins, which may be a ready hole in the layer, so the real chance may be orders of magnitude lower.", "collisions_per_site_and_s_at_10_Pa": [5900.0, 5400.0, 4900.0], "log10_chance_per_collision_if_the_way_in_is_free": {"rev-vdW-DF2": [-31.6, -27.1, -23.9], "r²SCAN+rVV10": [-24.5, -21.2, -18.9], "optB88-vdW": [-29.0, -25.0, -22.1], "RPBE": [-55.8, -47.1, -41.0], "range": [31.3, 25.9, 22.1], "range_without_RPBE": [7.1, 5.9, 5.0]}}}, "in_rev-vdW-DF2": {"apart": {"NbF5*": "it lies clear of the slab"}, "along_the_path": {"before": {"eV_against_the_top_on_the_structures_mesh": -0.24, "parting_Nb1–F2_Å": 2.32, "bonded": "Nb to 2 Nb and 2 Si; F to 1 Si (×3); F to 1 Nb"}, "top": {"eV_against_the_top_on_the_structures_mesh": 0.0, "parting_Nb1–F2_Å": 2.98, "bonded": "Nb to 2 Nb and 2 Si; F to 1 Si (×3); F to 1 Nb"}}, "at_the_top": {"bonds_to_the_slab_Å": {"Nb1–Si(s)": [2.48, 3.15], "Nb1–Nb(s)": [3.08, 3.11], "F2–Si(s)": [1.61], "F4–Si(s)": [1.7], "F5–Si(s)": [1.79], "F6–Nb(s)": [2.19]}, "own_bonds_Å": {"Nb1–F3": 1.86, "Nb1–F4": 2.34, "Nb1–F5": 2.07, "Nb1–F6": 2.0}, "bader_charge_e": -1.88, "bader_charges_e": {"Nb1": 1.87, "F2": -0.84, "F3": -0.57, "F4": -0.83, "F5": -0.8, "F6": -0.7}, "work_function_eV": {"the_layer_alone": 6.45, "with_it": 6.31}, "wavenumbers_cm-1": "75 99 117 157 172 194 208 225 228 244 263 320 371 483 497 510 639 667", "to_the_nearest_spectators_Å": ["F5–F(l) 2.27", "F2–F(l) 2.43", "F2–F(l) 2.48"], "structure_Å": "Nb1 0.00 0.00 0.29; F2 2.30 1.76 0.99; F3 0.18 0.87 1.93; F4 -2.01 1.11 0.73; F5 -1.35 -1.53 0.61; F6 1.00 -1.67 -0.13; Nb(s) -1.19 0.04 -2.54; Nb(s) 1.84 -0.96 -2.02; Si(s) 0.56 1.66 -1.46; Si(s) -2.54 1.48 -0.85; Si(s) 3.07 2.83 0.06; Si(s) -1.99 -2.68 -0.60; F(l) -2.69 -3.36 0.76; F(l) 4.43 1.84 -0.16; F(l) 3.63 3.85 1.14"}}, "notes": ["NbF5* is bound differently on the clean face (Nb to 2 Nb and 3 Si; F to 1 Si (×3); F to 1 Nb), so the two faces' values are of unlike states.", "Where a top lies below the reactants or the products, the barrier is only the rise to the higher of those.", "In RPBE the reactant lies above the free molecule at this structure, so barriers and rates from that state mean little there."], "doubts": ["Some of these results are doubtful; see the notes after them."], "notes_on_the_results": {"doubts": ["NbF5*, with the layer, moves an atom of the slab by about 1.57 Å, so it doesn't simply lie on the face as that was cut.", "In rev-vdW-DF2 1 of 6 starts of NbF5* didn't stay as they were. The lowest of those bonded to a spectator, or changed or pushed off one, 0.00 eV below the given state, which may be short-lived.", "On PET-MAD 14 of 112 starts of NbF5* broke up, so it may split where it reaches the slab, as most of those starts put it in a ready hole in the layer. Its state is only the lowest that stayed whole.", "In NbF5* on the clean face one Nb–F bond is 2.40 Å, against another's 1.89, so that ligand has nearly left.", "The top, with the layer, moves an atom of the slab by about 2.03 Å, so it doesn't simply lie on the face as that was cut."]}, "run_times": ["a search for a fragment's layers with the learned potential PET-MAD (123 atoms): 4,929 s on 16 vCPUs (AMD EPYC).", "anneals by molecular dynamics, and relaxations with a learned potential, and not DFT (108 atoms): 101 s on one shared H100.", "relaxations with a learned potential, and not DFT (108 atoms): 3 s on one shared H100.", "rev-vdW-DF2 relaxation of a slab in our DFT code, 5 runs (108 atoms): 98 to 195 s each on 16 vCPUs (AMD EPYC, Intel Xeon).", "rev-vdW-DF2 single point on a slab in our DFT code, with a search for lower electronic states, 4 runs (108 to 114 atoms): 53 to 329 s each on 16 vCPUs (AMD EPYC, Intel Xeon).", "a search for a fragment's poses with the learned potential PET-MAD (93 atoms): 901 s on 16 vCPUs (AMD EPYC).", "a search for a step's saddles with the learned potential PET-MAD, 2 runs (93 to 114 atoms): 708 to 2,023 s each on 16 vCPUs (AMD EPYC, Intel Xeon).", "a search for a fragment's poses among spectators with the learned potential PET-MAD (114 atoms): 2,444 s on 16 vCPUs (Intel Xeon).", "rev-vdW-DF2 search for a saddle and its ends in our DFT code, with the learned potential PET-MAD choosing the steps (114 atoms): 3,128 s on 16 vCPUs (Intel Xeon).", "r²SCAN+rVV10 single point on a slab in our DFT code, with a search for lower electronic states, 2 runs (108 to 114 atoms): 163 to 175 s each on 16 vCPUs (AMD EPYC).", "optB88-vdW single point on a slab in our DFT code, with a search for lower electronic states, 2 runs (108 to 114 atoms): 80 to 94 s each on 16 vCPUs (AMD EPYC, Intel Xeon).", "RPBE single point on a slab in our DFT code, with a search for lower electronic states, 2 runs (108 to 114 atoms): 39 to 82 s each on 16 vCPUs (AMD EPYC, Intel Xeon).", "rev-vdW-DF2 force constants of an adsorbate by finite differences in our DFT code (114 atoms): 872 s on 16 vCPUs (Intel Xeon)."]}